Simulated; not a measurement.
{"subject": "SiGe with Be on 3.12% of the Ge sites (7.3×10²⁰ cm⁻³)", "series": ["Dopants on 3.12% of the Ge sites of SiGe (7.3×10²⁰ cm⁻³)", "Be on Ge in SiGe"], "host": {"name": "SiGe", "space_group": "F-43m", "conventional_vectors_ang": {"a": [5.547, 0.0, 0.0], "b": [0.0, 5.547, 0.0], "c": [0.0, 0.0, 5.547]}, "about": "Its lattice was relaxed beforehand in our DFT code, with r²SCAN. It's an ordered model of an alloy whose real crystals are usually disordered.", "conduction_edge_at": "0.83 of the way from Γ to X", "valence_edge_at": "Γ"}, "cell": {"about": "One neutral dopant in a periodic cell with the undoped lattice, so the dopants form an ordered array, all of them substitutional, with no pairs, clusters or compensating defects. It doesn't show whether so much can be dissolved, or how much of it would be active in a real sample. In particular, one neutral dopant can't form a negative DX centre by taking another's electron.", "formula": "Ge31Si32Be", "nearest_dopants_apart_ang": 11.1, "vectors_ang": [[11.094, 0.0, 0.0], [0.0, 11.094, 0.0], [0.0, 0.0, 11.094]]}, "structure": {"method": "r²SCAN in VASP 6.6.1 (our patched build), on a k-mesh of 3×3×3, through Γ, with our own optimiser. PBEsol first relaxed 6 starts with no symmetry in a cell of 64 atoms: the dopant on its site, with its neighbours moved out or in, with a bond broken in either of two ways, and shaken. r²SCAN then relaxed the lowest few there, each with the symmetry that it nearly had, and the best once more with no symmetry and a bond stretched. A form with less symmetry is taken only if it's lower by about 0.03 eV. In r²SCAN, a dopant whose valence differs from the replaced atom's began with a moment, and unless one is given lost it, or was lower without it. A hybrid's own relaxation, which wasn't run, might trap a carrier that this leaves free.", "site": "Ge site, beside 4 Si", "point_group": "-43m", "keeps_the_site's_symmetry": true, "dopant's_move_ang": 0.0, "bonds_ang": ["Si 2.229", "Si 2.229", "Si 2.229", "Si 2.229"], "the_replaced_atom's_bonds_ang": ["Si 2.402", "Si 2.402", "Si 2.402", "Si 2.402"], "atoms_near_the_dopant_ang": ["Be 0.000 0.000 0.000", "Si -1.287 -1.287 1.287", "Si -1.287 1.287 -1.287", "Si 1.287 -1.287 -1.287", "Si 1.287 1.287 1.287", "Ge 0.025 2.745 2.745", "Ge -0.025 2.745 -2.745", "Ge -0.025 -2.745 2.745", "Ge 0.025 -2.745 -2.745", "Ge 2.745 0.025 2.745", "Ge 2.745 -0.025 -2.745", "Ge 2.745 2.745 0.025", "Ge 2.745 -2.745 -0.025", "Ge -2.745 -0.025 2.745", "Ge -2.745 0.025 -2.745", "Ge -2.745 2.745 -0.025", "Ge -2.745 -2.745 0.025"]}, "lattice_strain": {"method": "r²SCAN in VASP 6.6.1 (our patched build): the doped cell's stress, less the undoped cell's and corrected for the plane waves' cutoff and the forces left on its atoms, over the host's stiffness. This is the strain that would free the cell, to first order, averaged over the dopant's orientations. It includes the free carriers' own effect. The bands below are at the undoped lattice, and the gap's further change is the undoped host's under this strain, in r²SCAN.", "known_error": "Against measured lattices, for 17 dopants in Si, Ge, diamond, GaAs, GaSb and two oxides, the median error in the strain over the dopants' density was 0.25 Å³, or 9%, with every sign right, which passed our check. In those oxides, Nb's in SrTiO₃ was 1% too large, and Sn's in In₂O₃ 37% too small. It has no layered host.", "mean_linear_strain_percent": -0.238, "linear_strain_over_the_dopants'_density_ang3": -3.25, "gap's_further_change_eV": -0.011}, "bands": {"method": "Each method is a self-consistent run in VASP 6.6.1 (our patched build) on the structure above, with a Gaussian smearing of 0.08 eV and no spin–orbit coupling. Our own script unfolds its orbitals by projecting them on the host's Bloch states. A doped cell's band edge is where most of the weight of the host's edge state has gone, so the dopant's own states may lie in the gap beyond it. Where the dopant splits degenerate states, an edge or valley is the mean of those that fold onto one k-point of the cell. Changes are from the same cell with no dopant, and an edge's own shift is against the mean potential at the cores of the host's atoms beyond the dopant's neighbours. A share on an atom is that of the weight within all the atoms' spheres. Carriers count as free where over half of their orbital (or 35%, if that gives a whole number of them) lies on the host's few states nearest the edge, or nearly all on its nearest dozen, and the edge itself holds some. Two filled orbitals that share one such state evenly count as one. The plane waves reach 330 eV, with the PAW files Be_GW, Ge_GW and Si_GW. The undoped host's Fermi surface for that many carriers comes from fine k-meshes of its primitive cell, in the same method, at 0 K, and gives the rigid bands' values. The unfolded band's shift and slope at 4 pairs of k-points then give the values with the dopant, and those with the same carriers in a uniform background in its place. Those points lie away from the array's Bragg planes, on HSE06's surface for the nearest of 0.5, 1, 2 or 3 carriers in the cell. An ordered array also slows an orbital just by mixing in the host's states that it folds nearby, as a random alloy wouldn't. So the slope is divided by that which the same mixture of up to 14 of the nearest would have in the rigid bands. The Fermi level and the edges keep the array's repulsion between those states, except among nearly level ones, whose mean is taken. The optical mass is ne²/ε₀ωp², with ωp unscreened, so a measured plasma edge lies lower by about √ε∞. It has no enhancement by phonons. None of these functionals has the carriers' dynamical screening, which narrows a real doped crystal's gap, and only the hybrid has part of their exchange. The array folds host states near the valence edge onto each other, and the dopant's self-consistent potential mixes them. The scattering potential is the root-mean-square matrix element between those that first become nearly level, about 0.34 eV from the edge and 0.57 Å⁻¹ apart, times the cell's volume. Where a second band is nearly level at the same wavevector, the mean includes the element with it too, which may be zero by symmetry. In the Born approximation the rate of scattering between them goes as its square. It isn't a mobility, and says nothing of scattering between other states. It's left out where the dopant mixes them strongly with further levels.", "known_error": "The masses missed our check against measured plasma energies: for 10 pairs of host and dopant, HSE06's median error was 32%, and the meta-GGAs' 19 to 34%. In HSE06, Mo in In₂O₃ got no mass, and counts as a miss. P in Ge was within 1%, Sn in In₂O₃ about 10% too light, C in GaAs 45% too heavy, and Nb in SrTiO₃ 65% too light. Two labs' masses for Al in ZnO themselves differ by a factor of 1.8. The rise of the absorption edge, or of the Fermi level over the valence edge, missed our check: for 10 donors in oxides and GaN, HSE06's was always above the measured one, by a median of 0.24 eV, or 82%, and the meta-GGAs' by 0.23 to 0.29 eV. It had the right order in 39 of the 41 pairs of one lab's samples that differ by over 0.05 eV. The gap's narrowing by carriers missed our check: for Si in β-Ga₂O₃ and Zn in GaAs, HSE06 gave only about 12% of that inferred from measurements, and the meta-GGAs about 5%. In our tests on F in ZnO and Al in Si, a cutoff of 620 eV with finer grids moved the meta-GGAs' change of gap, Fermi level and mass by at most 1%. For Al in 54 atoms of Si, a finer k-mesh moved HSE06's by 3%, 1% and under 1%. The array's shape matters. For 147 dopants in two shapes of cell, scaled to one concentration, r²SCAN's change of gap differed by a median of 0.012 eV (28% of it), and for one in ten by over 0.04 eV, or more than its own size. Between two shapes of cell, for 120 donors and acceptors in r²SCAN, the dopant's effect on the Fermi level differed by a median of 0.006 eV (2% of its depth), and for one in ten by over 0.04 eV (9%). Its effect on the mass differed by under 4% of the mass for nine in ten.", "HSE06, a screened hybrid": {"k_mesh": "2×2×2, shifted off Γ", "spin": "It was run without spin.", "outcome": "Each dopant gives 2 free holes to the host's valence band, or 1.5×10²¹ cm⁻³.", "undoped_gap_eV": 1.091, "gap_change_eV": -0.133, "conduction_edge": {"shift_eV": 0.087, "weight_kept_percent": 99, "on_the_dopant_percent": 0.3}, "valence_edge": {"shift_eV": 0.22, "weight_kept_percent": 95, "on_the_dopant_percent": 3.3}, "next_valleys": [{"band": "conduction", "at": "L", "from_the_edge_when_undoped_eV": 0.427, "change_eV": 0.016}], "free_holes": {"with_the_dopant": {"fermi_level_below_the_valence_edge_eV": 0.433, "fermi_level_below_the_conduction_edge_eV": 1.391, "optical_mass_in_electron_masses": 0.343, "unscreened_plasma_energy_eV": 2.43}, "undoped_in_a_uniform_background": {"gap_change_eV": -0.012, "fermi_level_below_the_valence_edge_eV": 0.454, "optical_mass_in_electron_masses": 0.341, "unscreened_plasma_energy_eV": 2.43}, "undoped_with_rigid_bands": {"fermi_level_below_the_valence_edge_eV": 0.446, "optical_mass_in_electron_masses": 0.344, "unscreened_plasma_energy_eV": 2.42, "states_at_the_fermi_level_per_eV_cm3": 5.4e+21}}, "band_at_the_fermi_surface": {"slope_over_the_undoped_band's": 1.0, "at_each_pair_of_k_points": [1.02, 1.0, 1.0, 1.0], "with_only_the_seven_nearest_put_down_to_the_array": 0.98, "with_the_array's_own_slowing": 0.95, "weight_kept_percent": 86, "on_the_dopant_percent": 4.7, "mostly_in_its_shell": "p", "on_the_replaced_atom_when_undoped_percent": 1.9}, "scattering_potential_for_holes_eV_ang3": 86.0}, "r²SCAN, a meta-GGA": {"k_mesh": "6×6×6, shifted off Γ", "spin": "It was run without spin.", "outcome": "Each dopant gives 2 free holes to the host's valence band, or 1.5×10²¹ cm⁻³.", "undoped_gap_eV": 0.774, "gap_change_eV": -0.083, "conduction_edge": {"shift_eV": 0.088, "weight_kept_percent": 99, "on_the_dopant_percent": 0.3}, "valence_edge": {"shift_eV": 0.171, "weight_kept_percent": 96, "on_the_dopant_percent": 3.2}, "next_valleys": [{"band": "conduction", "at": "L", "from_the_edge_when_undoped_eV": 0.421, "change_eV": 0.015}], "free_holes": {"with_the_dopant": {"fermi_level_below_the_valence_edge_eV": 0.428, "fermi_level_below_the_conduction_edge_eV": 1.119, "optical_mass_in_electron_masses": 0.347, "unscreened_plasma_energy_eV": 2.41}, "undoped_in_a_uniform_background": {"gap_change_eV": 0.032, "fermi_level_below_the_valence_edge_eV": 0.447, "optical_mass_in_electron_masses": 0.345, "unscreened_plasma_energy_eV": 2.42}, "undoped_with_rigid_bands": {"fermi_level_below_the_valence_edge_eV": 0.451, "optical_mass_in_electron_masses": 0.342, "unscreened_plasma_energy_eV": 2.43, "states_at_the_fermi_level_per_eV_cm3": 5.5e+21}, "rigid_bands'_change_with_spin_orbit_coupling": {"fermi_level's_depth_eV": 0.056, "optical_mass_percent": 6}}, "band_at_the_fermi_surface": {"slope_over_the_undoped_band's": 0.99, "at_each_pair_of_k_points": [1.0, 0.98, 0.98, 0.99], "with_only_the_seven_nearest_put_down_to_the_array": 0.96, "with_the_array's_own_slowing": 0.94, "weight_kept_percent": 86, "on_the_dopant_percent": 4.7, "mostly_in_its_shell": "p", "on_the_replaced_atom_when_undoped_percent": 1.9}, "scattering_potential_for_holes_eV_ang3": 80.0}, "TASK, a meta-GGA made for band gaps": {"k_mesh": "6×6×6, shifted off Γ", "spin": "It was run without spin.", "outcome": "Each dopant gives 2 free holes to the host's valence band, or 1.5×10²¹ cm⁻³.", "undoped_gap_eV": 1.105, "gap_change_eV": -0.105, "conduction_edge": {"shift_eV": 0.092, "weight_kept_percent": 99, "on_the_dopant_percent": 0.2}, "valence_edge": {"shift_eV": 0.197, "weight_kept_percent": 95, "on_the_dopant_percent": 3.2}, "next_valleys": [{"band": "conduction", "at": "L", "from_the_edge_when_undoped_eV": 0.541, "change_eV": 0.017}], "free_holes": {"with_the_dopant": {"fermi_level_below_the_valence_edge_eV": 0.474, "fermi_level_below_the_conduction_edge_eV": 1.474, "optical_mass_in_electron_masses": 0.322, "unscreened_plasma_energy_eV": 2.5}, "undoped_in_a_uniform_background": {"gap_change_eV": 0.035, "fermi_level_below_the_valence_edge_eV": 0.498, "optical_mass_in_electron_masses": 0.319, "unscreened_plasma_energy_eV": 2.52}, "undoped_with_rigid_bands": {"fermi_level_below_the_valence_edge_eV": 0.501, "optical_mass_in_electron_masses": 0.317, "unscreened_plasma_energy_eV": 2.52, "states_at_the_fermi_level_per_eV_cm3": 5e+21}}, "band_at_the_fermi_surface": {"slope_over_the_undoped_band's": 0.98, "at_each_pair_of_k_points": [1.0, 0.98, 0.98, 0.98], "with_only_the_seven_nearest_put_down_to_the_array": 0.96, "with_the_array's_own_slowing": 0.93, "weight_kept_percent": 85, "on_the_dopant_percent": 4.7, "mostly_in_its_shell": "p", "on_the_replaced_atom_when_undoped_percent": 1.9}, "scattering_potential_for_holes_eV_ang3": 93.0}, "LAK, a meta-GGA made for gaps and bonding": {"k_mesh": "6×6×6, shifted off Γ", "spin": "It was run without spin.", "outcome": "Each dopant gives 2 free holes to the host's valence band, or 1.5×10²¹ cm⁻³.", "undoped_gap_eV": 1.112, "gap_change_eV": -0.092, "conduction_edge": {"shift_eV": 0.094, "weight_kept_percent": 99, "on_the_dopant_percent": 0.2}, "valence_edge": {"shift_eV": 0.186, "weight_kept_percent": 95, "on_the_dopant_percent": 3.5}, "next_valleys": [{"band": "conduction", "at": "L", "from_the_edge_when_undoped_eV": 0.451, "change_eV": 0.012}], "free_holes": {"with_the_dopant": {"fermi_level_below_the_valence_edge_eV": 0.414, "fermi_level_below_the_conduction_edge_eV": 1.434, "optical_mass_in_electron_masses": 0.366, "unscreened_plasma_energy_eV": 2.35}, "undoped_in_a_uniform_background": {"gap_change_eV": 0.03, "fermi_level_below_the_valence_edge_eV": 0.439, "optical_mass_in_electron_masses": 0.361, "unscreened_plasma_energy_eV": 2.36}, "undoped_with_rigid_bands": {"fermi_level_below_the_valence_edge_eV": 0.442, "optical_mass_in_electron_masses": 0.359, "unscreened_plasma_energy_eV": 2.37, "states_at_the_fermi_level_per_eV_cm3": 5.6e+21}}, "band_at_the_fermi_surface": {"slope_over_the_undoped_band's": 0.98, "at_each_pair_of_k_points": [1.0, 0.98, 0.98, 0.98], "with_only_the_seven_nearest_put_down_to_the_array": 0.95, "with_the_array's_own_slowing": 0.92, "weight_kept_percent": 84, "on_the_dopant_percent": 5.3, "mostly_in_its_shell": "p", "on_the_replaced_atom_when_undoped_percent": 1.8}, "scattering_potential_for_holes_eV_ang3": 87.0}, "agreement": "The methods agree on the number of free carriers. At the undoped lattice the gap narrows in HSE06, r²SCAN, TASK and LAK. Against the rigid bands', the optical mass changes by no more than 8% in HSE06, r²SCAN, TASK and LAK."}, "run_times": ["PBEsol relaxation of a doped cell in VASP, 6 runs (64 atoms): 215 to 370 s each on 8 vCPUs (AMD EPYC, Intel Xeon).", "r²SCAN relaxation of a doped cell in VASP (64 atoms): 393 s on 16 vCPUs (AMD EPYC).", "r²SCAN relaxation of a doped cell in VASP (64 atoms): 598 s on 32 vCPUs (Intel Xeon).", "r²SCAN bands of the doped cell in VASP (64 atoms): 470 s on 16 vCPUs (AMD EPYC).", "r²SCAN stress of the doped cell in VASP (64 atoms): 381 s on 16 vCPUs (Intel Xeon).", "r²SCAN stress of the undoped cell in VASP (64 atoms): 574 s on 16 vCPUs (AMD EPYC).", "r²SCAN bands of the undoped cell in VASP (64 atoms): 525 s on 16 vCPUs (AMD EPYC).", "r²SCAN bands of the undoped cell with carriers in a uniform background in VASP (64 atoms): 439 s on 16 vCPUs (AMD EPYC).", "TASK bands of the doped cell in VASP (64 atoms): 532 s on 16 vCPUs (AMD EPYC).", "TASK bands of the undoped cell in VASP (64 atoms): 592 s on 16 vCPUs (AMD EPYC).", "TASK bands of the undoped cell with carriers in a uniform background in VASP (64 atoms): 456 s on 16 vCPUs (AMD EPYC).", "LAK bands of the doped cell in VASP (64 atoms): 496 s on 16 vCPUs (Intel Xeon).", "LAK bands of the undoped cell in VASP (64 atoms): 486 s on 16 vCPUs (Intel Xeon).", "LAK bands of the undoped cell with carriers in a uniform background in VASP (64 atoms): 550 s on 16 vCPUs (AMD EPYC).", "HSE06 bands of the doped cell in VASP (64 atoms): 1,364 s on 32 vCPUs (AMD EPYC).", "HSE06 bands of the undoped cell in VASP (64 atoms): 1,077 s on 32 vCPUs (AMD EPYC).", "HSE06 bands of the undoped cell with carriers in a uniform background in VASP (64 atoms): 1,308 s on 32 vCPUs (Intel Xeon)."]}